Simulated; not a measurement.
{"formula": "CoSbTe", "space_group": "Pmn2_1", "property": "band gap", "method": {"name": "HSE06, without phonons or spin–orbit coupling, but for the values that name the coupling", "program": "dft", "known_error": "In our tests HSE06 closed several narrow gaps, of up to 0.3 eV, and an optical one of 0.75 eV. A zero can also be false where the real crystal has a lower symmetry."}, "notes": ["The calculation keeps the crystal's symmetry, so it could miss a gap that needs orbitals or charges to order, or atoms to pair."], "structure": {"cell": {"a": 3.851, "b": 5.244, "c": 6.217}, "sites": [["Co", "2a", 0, 0.2482, 0], ["Sb", "2a", 0, 0.4768, 0.359], ["Te", "2a", 0, 0.0329, 0.6346]], "relaxed_in": "r²SCAN", "starting_structure": "a calculated one from the Alexandria database"}, "values": {"band_gap_eV": 0.0, "band_gap_with_spin_orbit_eV": 0.0}, "ground_state": {"method": "r²SCAN", "program": "dft", "energy_above_hull_meV_per_atom": 0, "band_gap_eV": 0.0, "band_gap_with_spin_orbit_eV": 0.0, "magnetic_order": "none"}, "notes_on_the_results": {"notes": ["The valence and conduction bands overlap, by at least 0.32 eV.", "When HSE06 is made self-consistent with spin–orbit coupling, any gap is still under 0.05 eV."]}, "run_times": {"this_property": ["HSE06 single point with band energies (6 atoms, 175 k-points, bands at 10 k-points): 64 s on 16 vCPUs (Intel Xeon).", "HSE06 single point (6 atoms, 175 k-points): 17 s on 16 vCPUs (AMD EPYC).", "HSE06+SOC single point with band energies (6 atoms, 175 k-points, bands at 2 k-points): 3.1 min on 16 vCPUs (AMD EPYC).", "Together these used 71 vCPU-minutes."]}}